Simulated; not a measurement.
{"formula": "RuAl", "space_group": "Pm-3m", "property": "relaxed structure and ground state", "method": {"name": "RPBE", "program": "dft", "in_general": "The crystal is relaxed with density functional theory in a plane-wave PAW code, using RPBE, a GGA functional, with spin. DFT starts from a learned potential's guess (PET-MAD or PET-OMat) where that lies near the starting structure, and from the starting structure too where the guess goes far. A few collinear magnetic orders are tried wherever a moment survives, and the relaxation keeps the starting symmetry unless such an order lowers it. All this is at 0 K, for perfectly ordered crystals, without zero-point energy, spin–orbit coupling, a Hubbard U or long-range dispersion forces."}, "structure": {"cell": {"a": 3.021}, "sites": [["Ru", "1a", 0, 0, 0], ["Al", "1b", 0.5, 0.5, 0.5]], "relaxed_in": "RPBE", "starting_structure": "a measured one from the Crystallography Open Database", "before_relaxation": {"space_group": "Pm-3m", "cell": {"a": 2.992}, "sites": [["Ru", "1a", 0, 0, 0], ["Al", "1b", 0.5, 0.5, 0.5]]}}, "values": {"volume_Å3_per_atom": 13.79, "density_g_per_cm3": 7.71, "formation_energy_eV_per_atom": -0.635, "band_gap_eV": 0.0, "magnetic_order": "none"}, "measured": ["Measured at an unlisted temperature: a = 2.992 Å (Acta Metallurgica 41, 863, 1993; COD 1527371). The relaxed volume is 2.9% larger."], "notes_on_the_results": {"notes": ["Relaxed RuAl: space group Pm-3m, 2 atoms in the primitive cell, 13.79 Å³ per atom, 7.71 g/cm³", "Neighbours: Ru has 8 Al at 2.62 Å and 6 Ru at 3.02 Å. Al has 8 Ru at 2.62 Å and 6 Al at 3.02 Å.", "Formation energy: −0.635 eV per atom, from hcp Ru (space group P6_3/mmc) and fcc Al (space group Fm-3m).", "Magnetism: no moments. No lower state came from starting with parallel or opposed spins.", "Band gap (RPBE): none, so it is a metal. The density of states at the Fermi level, averaged over about 0.1 eV, is 0.86 per eV per atom."]}, "run_times": {"this_calculation": ["RPBE single point, 8 runs: from 1 s (2 atoms, 2,048 k-points, light settings) to 8 s (4 atoms, 1,024 k-points, spin-polarised, light settings) on 4 vCPUs, summing to 32 s.", "RPBE relaxation, 2 runs (2 atoms): 7 s (8,788 k-points, 4 steps) and 8 s (3,456 k-points, 5 steps) on 4 vCPUs.", "RPBE single point with band energies (2 atoms, 1,458 k-points, bands at 248 k-points): 2 s on 4 vCPUs (Intel Xeon).", "Together these used 3.3 vCPU-minutes."]}}